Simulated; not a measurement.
{"formula": "MgPd3P2", "space_group": "C2/m", "property": "Bader charges", "method": {"name": "r²SCAN, with Bader's analysis of the density", "program": "our DFT code", "known_error": "In our tests on over 100 crystals, our DFT code's and VASP's mean charges of an element differed by 0.01 e in the median, and by about 0.3 e at most, in perchlorates, where our DFT code's match a calculation with all the electrons."}, "notes": ["Sites are numbered by element in the order of the structure's list, and are given only where an element's atoms differ by 0.05 e or more.", "A Bader charge is not an oxidation state: in a salt it's usually smaller, and in an alloy it also counts how the atoms share the space.", "Our own script averages the atoms' charges, and gives any maximum of the density on a bond between two like atoms of a non-metal or metalloid to those atoms.", "Electrons between the atoms, as in an electride, count as an atom's unless the density has a maximum there."], "values": {"mean_charges_e": {"Mg": 1.66, "Pd": -0.28, "P": -0.42}, "charges_of_unlike_sites_e": {"Pd1": -0.26, "Pd2": -0.21, "Pd3": -0.31, "Pd4": -0.25, "Pd5": -0.34, "P1": -0.23, "P2": -0.4, "P3": -0.63}, "mean_basin_volumes_Å3": {"Mg": 6.4, "Pd": 17.7, "P": 17.4}}, "structure": {"cell": {"a": 16.537, "b": 3.702, "c": 9.793, "beta": 109.18}, "sites": [["Mg", "2a", 0, 0, 0], ["Mg", "4i", 0.1487, 0, 0.6882], ["Pd", "2d", 0, 0.5, 0.5], ["Pd", "4i", 0.0454, 0, 0.3117], ["Pd", "4i", 0.2327, 0, 0.3823], ["Pd", "4i", 0.3183, 0, 0.0499], ["Pd", "4i", 0.3798, 0, 0.8203], ["P", "4i", 0.1996, 0, 0.131], ["P", "4i", 0.367, 0, 0.5512], ["P", "4i", 0.4522, 0, 0.2283]], "relaxed_in": "r²SCAN", "starting_structure": "a calculated one from the Alexandria database"}, "ground_state": {"method": "r²SCAN", "program": "our DFT code", "energy_above_hull_meV_per_atom": 79, "magnetic_order": "none"}, "run_times": {"this_property": ["Our DFT code, r²SCAN single point with Bader charges (18 atoms, 375 k-points): 51 s on 16 vCPUs (Intel Xeon)."]}}